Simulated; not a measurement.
{"formula": "Cu2Au5Zn5", "space_group": "C2/m", "property": "Bader charges", "method": {"name": "r²SCAN, with Bader's analysis of the density", "program": "our DFT code", "known_error": "In our tests on over 100 crystals, our DFT code's and VASP's mean charges of an element differed by 0.01 e in the median, and by about 0.3 e at most, in perchlorates, where our DFT code's match a calculation with all the electrons."}, "notes": ["Sites are numbered by element in the order of the structure's list, and are given only where an element's atoms differ by 0.05 e or more.", "A Bader charge is not an oxidation state: in a salt it's usually smaller, and in an alloy it also counts how the atoms share the space.", "Our own script averages the atoms' charges, and gives any maximum of the density on a bond between two like atoms of a non-metal or metalloid to those atoms.", "Electrons between the atoms, as in an electride, count as an atom's unless the density has a maximum there.", "The values leave out spin–orbit coupling."], "structure": {"cell": {"a": 12.481, "b": 3.553, "c": 9.272, "beta": 119}, "sites": [["Cu", "4i", 0.3258, 0, 0.9937], ["Au", "2a", 0, 0, 0], ["Au", "4i", 0.0828, 0, 0.7582], ["Au", "4i", 0.1682, 0, 0.5181], ["Zn", "2d", 0, 0.5, 0.5], ["Zn", "4i", 0.2464, 0, 0.2257], ["Zn", "4i", 0.4127, 0, 0.7489]], "relaxed_in": "r²SCAN", "starting_structure": "a calculated one from the Alexandria database"}, "values": {"mean_charges_e": {"Cu": 0.16, "Au": -0.58, "Zn": 0.51}, "charges_of_unlike_sites_e": {"Au1": -0.65, "Au2": -0.57, "Au3": -0.55, "Zn1": 0.61, "Zn2": 0.44, "Zn3": 0.53}, "mean_basin_volumes_Å3": {"Cu": 11.9, "Au": 19.4, "Zn": 11.8}}, "ground_state": {"method": "r²SCAN", "program": "our DFT code", "energy_above_hull_meV_per_atom": 24, "magnetic_order": "none"}, "run_times": {"this_property": ["Our DFT code, r²SCAN single point with Bader charges (12 atoms, 525 k-points): 22 s on 16 vCPUs (Intel Xeon)."]}}